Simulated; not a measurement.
{"formula": "C11H16O5", "space_group": "P-1", "property": "spin–orbit splittings at the band edges", "method": {"name": "r²SCAN with spin–orbit coupling", "program": "dft", "known_error": "In our tests on 11 semiconductors with no atom heavier than tellurium, r²SCAN's split-off energies were typically 5% under the measured ones (in Carrier and Wei, arXiv:cond-mat/0403409), while its gaps are usually too narrow, and its spin splittings have had only one test against measurement (Sakano et al., arXiv:1205.3005)."}, "notes": ["The bands, and so the gap, were made self-consistent with spin–orbit coupling, with no atom moved.", "The crystal has an inversion, which with time reversal keeps every level twofold, so no band's spins are split.", "Coordinates of k are in the reciprocal axes of the conventional cell.", "The remaining notes are on the crystal's structure and ground state.", "In a crystal of molecules, the gap in r²SCAN+rVV10 was typically 35 to 45% narrower than by G₀W₀ in our tests."], "structure": {"cell": {"a": 7.787, "b": 8.056, "c": 9.343, "alpha": 109.18, "beta": 107.93, "gamma": 93.87}, "sites": [["C", "2i", 0.0123, 0.1176, 0.2123], ["C", "2i", 0.0448, 0.7155, 0.8208], ["C", "2i", 0.0714, 0.1798, 0.3937], ["C", "2i", 0.1232, 0.4372, 0.2581], ["C", "2i", 0.2278, 0.4682, 0.4361], ["C", "2i", 0.2479, 0.4206, 0.1592], ["C", "2i", 0.259, 0.2962, 0.4723], ["C", "2i", 0.2582, 0.3493, 0.8972], ["C", "2i", 0.2742, 0.8963, 0.3126], ["C", "2i", 0.3198, 0.0565, 0.2698], ["C", "2i", 0.4649, 0.035, 0.1921], ["H", "2i", 0.0721, 0.5604, 0.2567], ["H", "2i", 0.1018, 0.7493, 0.951], ["H", "2i", 0.1017, 0.9967, 0.8492], ["H", "2i", 0.1523, 0.6769, 0.7705], ["H", "2i", 0.1481, 0.5364, 0.5077], ["H", "2i", 0.1618, 0.283, 0.7738], ["H", "2i", 0.1808, 0.9158, 0.3806], ["H", "2i", 0.2094, 0.7796, 0.2012], ["H", "2i", 0.311, 0.3309, 0.6029], ["H", "2i", 0.3248, 0.4817, 0.9152], ["H", "2i", 0.3606, 0.5564, 0.4811], ["H", "2i", 0.3636, 0.2704, 0.9237], ["H", "2i", 0.3991, 0.8681, 0.386], ["H", "2i", 0.4196, 0.9139, 0.0834], ["H", "2i", 0.4066, 0.9732, 0.7229], ["H", "2i", 0.488, 0.1512, 0.1603], ["O", "2i", 0.0331, 0.8316, 0.5351], ["O", "2i", 0.1509, 0.362, 0.9997], ["O", "2i", 0.162, 0.0808, 0.1563], ["O", "2i", 0.3915, 0.2162, 0.4096], ["O", "2i", 0.4135, 0.4659, 0.2136]], "relaxed_in": "r²SCAN+rVV10", "starting_structure": "a measured one from the Crystallography Open Database"}, "values": {"r²SCAN_gap_without_the_coupling_eV": 3.89, "r²SCAN_gap_with_the_coupling_eV": 3.89, "valence_top_at": "near k = (0.08, 0.42, 0)", "conduction_bottom_at": "zone-boundary point k = (0, 0.5, −0.5)", "valence_spin_splitting_meV": 0, "valence_spin_splitting_coefficient_α_eV_Å": 0, "conduction_spin_splitting_meV": 0, "conduction_spin_splitting_coefficient_α_eV_Å": 0}, "ground_state": {"method": "r²SCAN+rVV10", "program": "dft", "energy_above_hull_meV_per_atom": 198, "magnetic_order": "none"}, "notes_on_the_results": {"notes": ["Without the coupling, neither edge is a threefold level that lies clear of the other bands, so no split-off energy is given.", "The remaining notes are on the crystal's structure and ground state.", "Its volume ends 5% smaller than in the measured structure from which it began. The calculation leaves out thermal and zero-point expansion."]}, "run_times": {"this_property": ["r²SCAN single point, 2 runs (64 atoms): 15 s (3×3×3 k-mesh) and 23 s (96 k-points) on 16 vCPUs (Intel Xeon).", "r²SCAN single point with band energies, 2 runs (64 atoms, 3×3×3 k-mesh): 18 s (bands at 92 k-points) and 24 s (bands at 60 k-points) on 16 vCPUs.", "r²SCAN+SOC single point with band energies (64 atoms, 3×3×3 k-mesh, with a search for the band edges over many further k-points): 36 s on 16 vCPUs (Intel Xeon).", "Together these used 31 vCPU-minutes."]}}